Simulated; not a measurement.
{"material": "Pm-3n Mo₃Si(110) on R-3m Bi(01-12)", "family": "joints between two conductors", "design": {"substrate": "Bi", "film": "Mo3Si", "fit": 1}, "method": "One abrupt interface between two stoichiometric slabs in vacuum, at 0 K, with the film strained to the substrate. Indices are on the axes of each space group's standard setting. Each crystal was relaxed beforehand in r²SCAN+rVV10 in VASP. The learned potential PET-MAD ranked its faces and endings, and with D3 chose the arrangement, and but for magnetic metals and some other magnets set the film's thinning and inner displacements and each slab's far face, which DFT holds as they are. r²SCAN+rVV10 in our DFT code (PAW, 480 eV, dipole correction) relaxed up to 6 Å on each side of the interface, and the same atoms of each slab alone, for up to three pairs of endings. The values are those of the pair with the highest work of separation less the cost of its two cuts, which is the potential's less what the bare slabs gain in DFT.", "check_against_measurements": {"summary": "The works were compared with published values for 30 pairs. The 6 pairs of solid elements, whose values rest on estimated surface energies, were 0.27 J/m² off (root mean square), but the 24 of a metal on a carbide, nitride or boride, mostly measured as liquid drops and then raised by 28% (the median by which the solid metals' calculated surface energies exceed their liquids' measured surface tensions), were 1.3 J/m² too high on average, and their differences hardly beat predicting none (1.15 against 1.26 J/m²). The work functions of 41 faces, nearly all of elements, were 0.31 eV off, and 0.11 eV too low on average. Works between other compounds, and the distance, are unchecked. About a fifth of the library was added after this comparison: most of its magnets, ordered alloys and semimetals, every crystal of over 24 atoms, and those with Pr, Nd or a noble gas.", "properties": {"work of separation": {"bar": "missed, with an error in a change of 1.18 J/m², against a bar of 0.45 and 1.44 for predicting no change", "least_change_taken_as_resolved": "1.45 J/m²"}, "contact potential": {"bar": "missed, with an error in a change of 0.41 eV, against a bar of 0.30 and 0.82 for predicting no change", "least_change_taken_as_resolved": "0.45 eV"}}}, "warnings": ["So thin a slab of Bi(01-12) tends to pair its four planes into two bilayers, and then lacks the bulk's interior.", "Nothing tests how far the two crystals would react in time, or whether this interface could be grown. Other faces, endings or oxygen contents can give very different values."], "caution": "Some of these results are doubtful; see the notes after them.", "substrate": {"formula": "Bi", "space_group": "R-3m", "lattice_lengths_A": [4.524, 4.524, 12.052], "face": "(01-12)", "cells_in_the_ending": 1, "outer_planes_before_relaxing": "Bi₂, Bi₂ at 3.4 Å", "bare_work_function_eV": 4.02}, "film": {"formula": "Mo3Si", "space_group": "Pm-3n", "lattice_lengths_A": [4.884, 4.884, 4.884], "face": "(110)", "cells_in_the_ending": 1, "outer_planes_before_relaxing": "Mo₂, Mo₂ at 0.9 Å, Mo₂ at 1.7 Å, Si₂ at 2.6 Å", "on_the_relaxed_bare_face": "each element's outermost atom lies at a depth of 0.0 Å for Mo and 2.5 Å for Si", "note": "The lattice lengths are the unstrained crystal's, and the bare levels the strained film's.", "bare_work_function_eV": 3.99}, "fit": "2 cells of Mo₃Si(110) on 3 of Bi(01-12), with [001] along [01-1-1], in 65.0 Å² and 88 atoms; the film is strained by −1.8% and −1.9% in the plane and +1.3% along its normal", "values": {"work_of_separation_J_per_m2": 2.76, "shortest_distance_across_A": 2.88, "contact_potential_eV": -0.03}, "standard_errors": {"contact_potential_eV": 0.08}, "definitions": {"work_of_separation_J_per_m2": "The energy to part the interface into two relaxed slabs, with the film still strained.", "shortest_distance_across_A": "The shortest distance between an atom of the substrate and one of the film.", "contact_potential_eV": "The film's work function less the substrate's, on the bare faces that join.", "standard_errors": "Rough allowances for tied endings, a field in a slab, charge in r²SCAN's bands or a semimetal's gap on the k-mesh. They aren't statistical, and leave out the method's own error."}, "search": ["the learned potential PET-MAD, with D3's dispersion, relaxed 30 placings of 3 pairs of endings, and has a work of separation of 2.92 J/m² for this one", "Bi ends, before relaxing and in one cell of its face, in Bi₂, Bi₂ at 3.4 Å", "Mo₃Si ends, before relaxing and in one cell of its face, in Mo₂, Mo₂ at 0.9 Å, Mo₂ at 1.7 Å, Si₂ at 2.6 Å"], "other_endings": ["in the same DFT with Mo₃Si ending in Si, Mo₂ at 0.9 Å, Mo₂ at 1.7 Å, Mo₂ at 2.6 Å (the cut goes through a plane of Si₂, and leaves it partly filled, with Si), which ranks 0.85 J/m² behind: contact potential +0.60 eV and work of separation 1.88 J/m², with a bare work function of 4.62 eV for Mo₃Si and Mo–Bi nearest across (its joined cell's furthest atom, of Bi, moved 2.54 Å; less sure, for a rearranged joined cell)"], "bonding": "shortest distance across 2.88 Å (Mo–Bi, the film's atom first); contacts within 1.17 times their covalent radii and 0.7 Å of both atoms' shortest: Mo–Bi 36.9 per nm² at 2.88–3.21 Å", "structure": {"cell_A": [[0.0, 4.792, 0.0], [-13.571, 0.0, 0.0], [0.0, 0.0, 38.4]], "symbols": "Bi Bi Bi Bi Bi Bi Bi Bi Bi Bi Bi Bi Bi Bi Bi Bi Bi Bi Bi Bi Bi Bi Bi Bi Si Si Mo Mo Mo Mo Mo Mo Si Si Mo Mo Mo Mo Mo Mo Si Si Mo Mo Mo Mo Mo Mo Si Si Mo Mo Mo Mo Mo Mo Si Si Mo Mo Mo Mo Mo Mo Si Si Mo Mo Mo Mo Mo Mo Si Si Mo Mo Mo Mo Mo Mo Si Si Mo Mo Mo Mo Mo Mo", "substrate_atoms": 24, "positions_from_the_learned_potential_A": [[-9.06, 3.03, 6.6], [-6.79, 0.26, 6.66], [-6.79, 0.55, 9.71], [-9.05, 2.61, 9.67], [-5.44, 2.15, 12.94], [-7.2, 4.25, 14.12], [-7.18, 0.21, 17.68], [-10.37, 2.66, 17.74], [-4.53, 3.03, 6.6], [-2.27, 0.26, 6.66], [-2.27, 0.55, 9.71], [-4.53, 2.61, 9.67], [-1.41, 0.95, 13.05], [-2.96, 3.29, 14.33], [-0.5, 0.19, 17.71], [-3.69, 2.61, 17.7], [-0.01, 3.03, 6.6], [-11.32, 0.26, 6.66], [-11.32, 0.55, 9.71], [-0.01, 2.61, 9.67], [-9.31, 2.29, 12.96], [-11.93, 3.88, 12.8], [-10.7, 0.52, 15.18], [-13.16, 2.33, 15.19], [-7.19, 0.22, 31.8], [-3.69, 2.62, 31.8], [-1.09, 2.62, 31.21], [-2.99, 0.22, 31.21], [-5.43, 1.42, 30.22], [-5.44, 3.82, 30.22], [-2.82, 2.62, 29.39], [-1.27, 0.23, 29.39], [-3.74, 0.23, 28.53], [-7.13, 2.62, 28.53], [-4.59, 2.62, 27.66], [-6.28, 0.23, 27.67], [-2.04, 1.42, 26.79], [-2.04, 3.82, 26.79], [-6.28, 2.62, 25.91], [-4.59, 0.23, 25.91], [-7.13, 0.22, 25.04], [-3.74, 2.62, 25.04], [-1.2, 2.62, 24.17], [-2.88, 0.22, 24.17], [-5.43, 1.42, 23.3], [-5.43, 3.82, 23.3], [-2.89, 2.62, 22.44], [-1.19, 0.22, 22.43], [-3.75, 0.23, 21.58], [-7.11, 2.62, 21.58], [-4.62, 2.62, 20.66], [-6.26, 0.22, 20.66], [-2.05, 1.42, 19.92], [-2.06, 3.81, 19.93], [-6.37, 2.61, 18.99], [-4.5, 0.21, 18.99], [-0.4, 0.22, 31.8], [-10.47, 2.62, 31.8], [-7.88, 2.62, 31.21], [-9.78, 0.22, 31.21], [-12.22, 1.42, 30.22], [-12.22, 3.82, 30.22], [-9.6, 2.62, 29.39], [-8.06, 0.23, 29.39], [-10.53, 0.23, 28.53], [-0.34, 2.62, 28.53], [-11.37, 2.62, 27.66], [-13.07, 0.23, 27.67], [-8.83, 1.42, 26.79], [-8.83, 3.82, 26.79], [-13.07, 2.62, 25.91], [-11.38, 0.23, 25.91], [-0.35, 0.22, 25.04], [-10.53, 2.62, 25.04], [-7.99, 2.62, 24.17], [-9.67, 0.22, 24.17], [-12.22, 1.42, 23.29], [-12.22, 3.82, 23.29], [-9.68, 2.62, 22.43], [-7.98, 0.23, 22.44], [-10.54, 0.23, 21.55], [-0.33, 2.62, 21.55], [-11.41, 2.62, 20.64], [-13.04, 0.22, 20.63], [-8.81, 1.42, 19.93], [-8.81, 3.83, 19.93], [-13.15, 2.6, 18.95], [-11.29, 0.25, 18.96]], "relaxed_positions_A": [[-9.06, 3.03, 6.6], [-6.79, 0.26, 6.66], [-6.79, 0.55, 9.71], [-9.05, 2.61, 9.67], [-5.39, 2.29, 12.92], [-7.18, 4.4, 14.04], [-7.18, 0.2, 17.57], [-10.4, 2.65, 17.64], [-4.53, 3.03, 6.6], [-2.27, 0.26, 6.66], [-2.27, 0.55, 9.71], [-4.53, 2.61, 9.67], [-1.49, 1.06, 13.05], [-2.96, 3.41, 14.44], [-0.46, 0.17, 17.62], [-3.68, 2.58, 17.62], [-0.01, 3.03, 6.6], [-11.32, 0.26, 6.66], [-11.32, 0.55, 9.71], [-0.01, 2.61, 9.67], [-9.32, 2.36, 12.93], [-11.98, 3.9, 12.76], [-10.61, 0.52, 15.08], [-13.15, 2.27, 15.13], [-7.18, 0.21, 31.8], [-3.68, 2.6, 31.81], [-1.09, 2.61, 31.21], [-2.99, 0.21, 31.21], [-5.43, 1.4, 30.23], [-5.43, 3.8, 30.23], [-2.81, 2.6, 29.39], [-1.27, 0.21, 29.39], [-3.74, 0.21, 28.54], [-7.12, 2.61, 28.54], [-4.59, 2.61, 27.67], [-6.28, 0.21, 27.67], [-2.04, 1.41, 26.79], [-2.04, 3.8, 26.79], [-6.28, 2.6, 25.91], [-4.59, 0.21, 25.92], [-7.13, 0.21, 25.04], [-3.74, 2.6, 25.04], [-1.2, 2.6, 24.17], [-2.88, 0.21, 24.17], [-5.43, 1.4, 23.29], [-5.43, 3.8, 23.29], [-2.9, 2.6, 22.43], [-1.18, 0.21, 22.43], [-3.75, 0.2, 21.54], [-7.12, 2.6, 21.55], [-4.62, 2.59, 20.65], [-6.26, 0.21, 20.64], [-2.04, 1.4, 19.9], [-2.05, 3.79, 19.9], [-6.36, 2.6, 18.99], [-4.53, 0.19, 18.99], [-0.4, 0.21, 31.8], [-10.47, 2.6, 31.81], [-7.88, 2.61, 31.21], [-9.78, 0.21, 31.21], [-12.22, 1.4, 30.23], [-12.22, 3.8, 30.23], [-9.6, 2.6, 29.39], [-8.05, 0.21, 29.39], [-10.53, 0.21, 28.54], [-0.34, 2.61, 28.54], [-11.37, 2.61, 27.67], [-13.07, 0.21, 27.67], [-8.83, 1.41, 26.79], [-8.83, 3.8, 26.79], [-13.07, 2.6, 25.91], [-11.37, 0.21, 25.92], [-0.34, 0.21, 25.04], [-10.52, 2.6, 25.04], [-7.99, 2.6, 24.17], [-9.67, 0.21, 24.17], [-12.22, 1.41, 23.28], [-12.22, 3.8, 23.28], [-9.69, 2.61, 22.43], [-7.97, 0.21, 22.43], [-10.54, 0.21, 21.54], [-0.33, 2.6, 21.54], [-11.39, 2.6, 20.63], [-13.05, 0.21, 20.63], [-8.82, 1.41, 19.9], [-8.82, 3.81, 19.9], [-13.12, 2.59, 18.98], [-11.32, 0.23, 18.99]], "largest_force_eV_per_A": 0.032}, "notes_on_the_results": {"warnings": ["Bi has few states at its Fermi level, which its faces, strain or doping can therefore move, and it's calculated without spin–orbit coupling. On this k-mesh its slab shows a gap of 0.16 eV, within which that level is unsure, and the standard errors allow half of it.", "The joined cell has rearranged, moving an atom of Bi in Bi by 2.4 Å, and another search could end elsewhere.", "The crystals have begun to react or mix, and the values include that. These atoms have lost at least half of their shortest bonds to their own crystal, and are bonded to the other: 1 Bi of Bi (from Bi to Mo).", "In the joined cell, through much of the slab of Bi, some distances between neighbours have changed by about 1.0 Å beyond any strain, so it may no longer have the structure that is named."]}, "run_times": ["structure search with the learned potential PET-MAD and D3 (88 atoms): 282 s on 16 vCPUs (AMD EPYC).", "r²SCAN+rVV10 relaxation of a slab in our DFT code, 5 runs (24 to 88 atoms): 77 to 275 s each on 16 vCPUs (AMD EPYC, Intel Xeon).", "r²SCAN+rVV10 single point of a slab in our DFT code, 2 runs (88 atoms): 163 to 217 s each on 60 vCPUs (Intel Xeon).", "r²SCAN+rVV10 single point of a slab in our DFT code, 3 runs (24 to 64 atoms): 78 to 268 s each on 16 vCPUs (Intel Xeon)."]}